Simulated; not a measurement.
{"formula": "C11H17Br2N3Zn", "space_group": "P-1", "property": "relaxed structure and formation energy", "method": {"name": "r²SCAN+rVV10", "program": "dft", "known_error": "On molecular and organic crystals with hydrogen in our tests, none with a Hubbard U, it put 14 formation energies 0.1 eV per atom below their measured enthalpies, and made volumes 5% too small, on average. Its competing phases and elements may have used any of our builds. Put on one zero, their energies agreed within 0.13 meV per atom in nine of ten, but about one magnetic run in fifty ended in another state."}, "notes": ["The hull is built from a list of measured and predicted phases of these elements, in the same method. Most of those were relaxed by a learned potential and then loosely by DFT, which in a few left the potential's cell as it was.", "The formation energy leaves out zero-point energy, which matters with so much hydrogen.", "The cohesive energy is relative to free atoms, and not to free molecules.", "An organic compound can lie far above the hull and still keep, since its bonds change only over high barriers.", "The groups are judged by their atoms' distances, and leave out bonds to metals.", "A label such as N1 counts that element's sites, in the structure's order.", "The formation energy is relative to N₂ molecules, H₂ molecules, hcp Zn, graphite and solid Br₂.", "Our list of phases has no other structure of this formula, so none was compared.", "In a crystal of molecules, the gap in r²SCAN+rVV10 was typically 35 to 45% narrower than by G₀W₀ in our tests."], "values": {"formation_energy_eV_per_atom": -0.174, "energy_above_hull_meV_per_atom": 161, "cohesive_energy_eV_per_atom": 4.4, "band_gap_eV": 2.51, "gap_is_direct": false, "least_direct_gap_eV": 2.55, "density_g_per_cm3": 2.03, "volume_Å3_per_atom": 10.02, "magnetic_order": "none", "covalent_groups_of_non_metals_per_formula_unit": {"C11H17N3": 1}, "dimensions_of_bonding": 0, "is_polar": false, "nearest_neighbours_Å": {"H–C": 1.08, "N–C": 1.28, "N–Zn": 2.13, "Zn–Br": 2.43}, "neighbours": {"N1": "2 C at 1.28 and 1.45 Å (118° apart) and 1 Zn at 2.13 Å", "N2": "2 C at 1.33 and 1.34 Å (119° apart) and 1 Zn at 2.19 Å", "N3": "3 C (2 at 1.47 and 1 at 1.48 Å) and 1 Zn at 2.22 Å", "H1, H2, H3, H4, H5, H6, H7, H8, H9, H10, H11, H12, H13, H14, H15, H16 and H17": "1 C at 1.08 to 1.10 Å", "Zn": "3 N (1 at 2.13, 1 at 2.19 and 1 at 2.22 Å) and 2 Br at 2.43 and 2.49 Å [ZnN₃Br₂ square pyramid]", "C1, C7 and C8": "1 H at 1.08 Å and 2 C at 1.39 Å (C–C–C 118 to 119°)", "C2 and C4": "1 H at 1.08 to 1.09 Å, 1 N at 1.28 to 1.33 Å and 1 C at 1.39 to 1.46 Å (N–C–C 119 to 122°)", "C3": "1 N at 1.34 Å and 2 C at 1.39 and 1.46 Å", "C5 and C10": "2 H at 1.09 to 1.10 Å (107 to 108° apart), 1 N at 1.45 to 1.48 Å and 1 C at 1.52 Å (N–C–C 113 to 116°)", "C6": "2 H at 1.09 Å (107° apart) and 2 C at 1.52 Å (C–C–C 113°)", "C9 and C11": "3 H at 1.09 to 1.10 Å and 1 N at 1.47 Å", "Br1 and Br2": "1 Zn at 2.43 to 2.49 Å"}, "lowest_mixture_of_other_formulas": [{"formula": "CH4", "space_group": "I-43m", "share_of_atoms": 0.294, "formation_energy_eV_per_atom": -0.258, "structure_is_from": "the Materials Project"}, {"formula": "C", "share_of_atoms": 0.265}, {"formula": "Zn(NH3)2(NH2)Br", "space_group": "P2_1/c", "share_of_atoms": 0.191, "formation_energy_eV_per_atom": -0.527, "structure_is_from": "OQMD"}, {"formula": "Zn(NH3)2Br2", "space_group": "Pnma", "share_of_atoms": 0.162, "formation_energy_eV_per_atom": -0.655, "structure_is_by_analogy": true}, {"formula": "NH4Br", "space_group": "P-43m", "share_of_atoms": 0.088, "formation_energy_eV_per_atom": -0.6, "structure_is_from": "the Materials Project"}], "energy_above_that_mixture_meV_per_atom": 161}, "structure": {"cell": {"a": 7.49, "b": 8.925, "c": 11.738, "alpha": 98.19, "beta": 103.92, "gamma": 112.09}, "sites": [["N", "2i", 0.0638, 0.2141, 0.2663], ["N", "2i", 0.0711, 0.9341, 0.3135], ["N", "2i", 0.354, 0.2714, 0.1163], ["H", "2i", 0.0547, 0.6077, 0.7375], ["H", "2i", 0.027, 0.4053, 0.5779], ["H", "2i", 0.0097, 0.3318, 0.0625], ["H", "2i", 0.0686, 0.142, 0.9774], ["H", "2i", 0.1345, 0.5439, 0.1424], ["H", "2i", 0.1944, 0.8367, 0.6809], ["H", "2i", 0.2159, 0.7803, 0.3332], ["H", "2i", 0.2093, 0.4689, 0.3378], ["H", "2i", 0.254, 0.0651, 0.9685], ["H", "2i", 0.2743, 0.254, 0.9274], ["H", "2i", 0.3178, 0.3454, 0.5546], ["H", "2i", 0.3491, 0.0957, 0.6157], ["H", "2i", 0.3396, 0.616, 0.7781], ["H", "2i", 0.3884, 0.5022, 0.0794], ["H", "2i", 0.3826, 0.6118, 0.9336], ["H", "2i", 0.4123, 0.8017, 0.8927], ["H", "2i", 0.4496, 0.5045, 0.2344], ["Zn", "2i", 0.2801, 0.119, 0.2468], ["C", "2i", 0.0486, 0.3011, 0.6058], ["C", "2i", 0.0793, 0.8756, 0.6982], ["C", "2i", 0.0828, 0.0311, 0.6715], ["C", "2i", 0.0882, 0.8021, 0.3458], ["C", "2i", 0.0829, 0.3798, 0.2575], ["C", "2i", 0.1312, 0.4206, 0.1442], ["C", "2i", 0.2095, 0.2672, 0.5923], ["C", "2i", 0.2275, 0.1289, 0.6257], ["C", "2i", 0.2294, 0.1772, 0.9898], ["C", "2i", 0.3388, 0.4326, 0.1447], ["C", "2i", 0.4314, 0.6871, 0.8713], ["Br", "2i", 0.3534, 0.8959, 0.1439], ["Br", "2i", 0.4313, 0.7145, 0.5709]], "relaxed_in": "r²SCAN+rVV10", "before_relaxation": {"source": "a measured one from the Crystallography Open Database", "space_group": "P-1", "cell": {"a": 7.602, "b": 9.15, "c": 11.901, "alpha": 97.82, "beta": 103.3, "gamma": 112.25}, "sites": [["N", "2i", 0.0738, 0.2148, 0.269], ["N", "2i", 0.077, 0.9412, 0.3174], ["N", "2i", 0.3559, 0.2702, 0.1172], ["H", "2i", 0.0315, 0.6146, 0.7415], ["H", "2i", 0.0393, 0.3824, 0.5863], ["H", "2i", 0.0396, 0.3344, 0.0797], ["H", "2i", 0.093, 0.1527, 0.9873], ["H", "2i", 0.1369, 0.5207, 0.142], ["H", "2i", 0.1676, 0.8402, 0.69], ["H", "2i", 0.1938, 0.7857, 0.3401], ["H", "2i", 0.1971, 0.4589, 0.3281], ["H", "2i", 0.2457, 0.0793, 0.9755], ["H", "2i", 0.2707, 0.2432, 0.9399], ["H", "2i", 0.3065, 0.329, 0.5712], ["H", "2i", 0.3282, 0.1003, 0.6226], ["H", "2i", 0.3475, 0.623, 0.7999], ["H", "2i", 0.3801, 0.4872, 0.0865], ["H", "2i", 0.4015, 0.6367, 0.9373], ["H", "2i", 0.4179, 0.7912, 0.8894], ["H", "2i", 0.439, 0.4921, 0.2223], ["Zn", "2i", 0.2903, 0.1226, 0.2498], ["C", "2i", 0.0521, 0.2924, 0.6085], ["C", "2i", 0.0681, 0.8729, 0.6975], ["C", "2i", 0.0752, 0.0261, 0.6707], ["C", "2i", 0.0881, 0.8096, 0.3482], ["C", "2i", 0.0928, 0.3784, 0.2589], ["C", "2i", 0.1414, 0.4176, 0.1484], ["C", "2i", 0.2093, 0.2601, 0.5986], ["C", "2i", 0.2226, 0.1252, 0.6293], ["C", "2i", 0.2304, 0.1783, 0.9943], ["C", "2i", 0.3422, 0.4282, 0.1453], ["C", "2i", 0.4343, 0.6918, 0.8768], ["Br", "2i", 0.3489, 0.9013, 0.1466], ["Br", "2i", 0.4288, 0.7134, 0.5748]]}}, "measured": ["Measured at 298 K: a = 7.602 Å, b = 9.150 Å, c = 11.901 Å, α = 97.82°, β = 103.30° and γ = 112.25° (Acta Crystallographica E, 2006; COD 2208560). The relaxed volume is 5.6% smaller. In the measured cell, the relaxed fractional coordinates put every atom but H within 0.11 Å of its measured place, and every H within 0.29 Å. A measured place of H is often rough, above all where it was found with X-rays, which hardly see H and put it too near the atom that it is bonded to."], "notes_on_the_results": {"notes": ["DFT reaches this structure both by itself and after a learned potential has taken the relaxation's first steps. No distortion of lower symmetry was looked for, except any that an order of spins or orbitals brings, so the crystal may be unstable against one.", "Its volume ends 6% smaller than in the measured structure from which it began. The calculation leaves out thermal and zero-point expansion.", "The strongest bonds, judged by their lengths, form separate ZnC₁₁N₃H₁₇Br₂ groups, and the shortest contact between those is H–H at 2.04 Å. Between atoms other than H it is C–C at 3.33 Å.", "No moments survive from a start with parallel spins.", "The band gap is indirect, from the zone-boundary point k = (0, 0, 0.5) to the zone-boundary point k = (−0.5, 0.5, 0.5). The least direct gap lies at a point near k = (−0.41, 0.26, 0.46). Here k is in the reciprocal axes of the conventional cell."]}, "run_times": {"relaxation_and_ground_state": ["The learned potential PET-MAD, first guess at the structure, which DFT may not use (68 atoms): 32 s on 4 vCPUs (Intel Xeon).", "r²SCAN+rVV10 single point, 2 runs (68 atoms, 18 k-points, spin-polarised): 18 s each on 16 vCPUs (AMD EPYC).", "r²SCAN+rVV10 relaxation, 4 runs (68 atoms): from 15 s (12 k-points, 3 steps) to 39 s (12 k-points, 11 steps) on 16 vCPUs, summing to 2.0 min.", "r²SCAN+rVV10 single point with band energies, 3 runs (68 atoms, 18 k-points): from 12 s (bands at 15 k-points) to 34 s (bands at 60 k-points) on 16 vCPUs, summing to 74 s.", "Together these used 63 vCPU-minutes."]}}